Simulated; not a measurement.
{"formula": "YRuGa3", "space_group": "Pm-3m", "property": "optical response and colour of a metal", "method": {"name": "r²SCAN", "program": "dft", "known_error": "In our tests on 21 metals, its reflectance near 633 nm missed the measured one by 4 percentage points in the median, but by 19 to 28 in copper, TiN and AuAl₂, and in an earlier test by 38 in VN."}, "notes": ["The spectrum is that of independent particles, without local fields or spin–orbit coupling. The free electrons' damping isn't calculated, but taken as 0.1 eV. The transitions between bands are smeared by 0.1 eV, and their lifetimes, which would smooth peaks and dips, are left out.", "A reflectance is a flat surface's at normal incidence, and the colour is that of its mirror reflection in daylight. They and ε are means over polarisations. The film is free-standing and has that mean ε, and the sunlight is AM1.5G. The sphere is far smaller than the wavelength, and a value for a range is a mean over photon energy.", "The lowest plasmon is taken as the first energy at which ε₁ rises through zero with an ε₂ under 2, or under 5 if that zero is sharp. The strongest peak of energy loss can lie far higher. Over 8 eV ε₁ often grazes zero, so the plasmon can be many eV wide, and another zero could have counted. Its energy hasn't been tested against measurement."], "values": {"unscreened_plasma_energy_of_free_electrons_eV": 3.43, "lowest_plasmon_eV": 16.03, "interband_onset_eV": null, "reflectance_percent": {"450 nm": 50, "550 nm": 55, "633 nm": 55, "650 nm": 56}, "permittivity_at_633_nm": {"ε1": 3.1, "ε2": 25}, "interband_ε2": {"0.5 eV": 43, "0.75 eV": 24, "1 eV": 16, "1.25 eV": 18, "1.5 eV": 23, "2 eV": 23, "3 eV": 15, "5 eV": 10}, "colour_CIELAB": {"L*": 78, "a*": -2, "b*": 3, "C*": 4}, "sunlight_absorbed_by_an_opaque_piece_percent": 47, "daylight_through_a_10_nm_film_percent": 20, "absorption_of_a_small_sphere_in_water_um2_per_um3": {"400 to 700 nm": 13, "700 to 1350 nm": 4.6}, "mean_interband_ε2_from_800_to_2500_nm": 22}, "structure": {"cell": {"a": 6.387}, "sites": [["Y", "3c", 0, 0.5, 0.5], ["Ru", "3d", 0.5, 0, 0], ["Ga", "1b", 0.5, 0.5, 0.5], ["Ga", "8g", 0.2091, 0.2091, 0.2091]], "relaxed_in": "r²SCAN", "starting_structure": "a calculated one from the Materials Project"}, "ground_state": {"method": "r²SCAN", "program": "dft", "energy_above_hull_meV_per_atom": 12, "magnetic_order": "none"}, "notes_on_the_results": {"notes": ["The mean ε₁ first rises through zero at 0.93 eV, but with an ε₂ of 18 that is too damped to count as a plasmon. The lowest zero that is sharp, or has little loss, is the plasmon at 16.03 eV.", "Up to 8 eV, the mean ε₂ of the transitions between bands has a local peak of 28 at 1.8 eV. It is already over 1 at 0.3 eV, the lowest energy that is looked at, so no onset is given. A clear window, in which it stays under 1 just above the plasmon, is looked for only where the plasmon lies under 5 eV.", "The absorption of a small sphere of it in water has no strong, clear peak between 0.5 and 5 eV, but rises to 52 μm² per μm³ by 5 eV. The sphere's plasmon needs ε₁ near −3.5 and a small ε₂."]}, "run_times": {"this_property": ["r²SCAN single point with independent-particle optics (15 atoms, 256 k-points, 107 empty bands): 16 min on 4 vCPUs (AMD EPYC)."]}}